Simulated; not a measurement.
{"formula": "Y3Mg7", "space_group": "C2/m", "property": "orbital make-up of the electronic states", "method": {"name": "r²SCAN, with Löwdin's projections of the states", "program": "our DFT code", "known_error": "In our tests on 61 crystals, our DFT code and VASP agreed within 0.05 eV on a centre and 1 point on a share nine times in ten, but another choice of orbitals often changes a share by 10 to 60% of itself, and typically moves a centre by 0.1 eV, or by 0.3 for an early metal's d and 0.7 for a metal's p."}, "notes": ["Our DFT code projects the states on free atoms' orbitals, made orthogonal by Löwdin's method, and our own script averages over energy, so counts and shares are approximate.", "A shell's centre is the mean energy of the middle 80% of its filled states, over all its element's atoms, and its marks are the means around their 10% and 90% points. Its count includes its share of the bonds, so a formally empty shell has one too.", "Energies are from the Fermi level, and states are counted down to −17 eV. A shell may have gaps between its marks, so its centre is a mean and needn't be a level. Weight in a distant band can pull a mark far out, and the centre too.", "Densities of states are of both spins, and are converged to about 5%, except beside narrow peaks and in dips. Those at the Fermi level are averaged over about 0.1 eV, so beside a steep edge they take in its tail.", "The rest of the states lies in shells that aren't named, such as most elements' outer s, or in no orbital, as between the atoms. Most metals' empty p shells aren't projected on, so their neighbours' counts and shares take in part of that weight.", "The d shell of Y is wide enough to take in part of the neighbours' states, so its weight in the filled states and at the Fermi level can be too high."], "structure": {"cell": {"a": 16.303, "b": 5.12, "c": 6.487, "beta": 109.04}, "sites": [["Y", "2a", 0, 0, 0], ["Y", "4i", 0.2056, 0, 0.7897], ["Mg", "2c", 0, 0, 0.5], ["Mg", "4i", 0.1989, 0, 0.2977], ["Mg", "4i", 0.3936, 0, 0.6162], ["Mg", "4i", 0.4064, 0, 0.1324]], "relaxed_in": "r²SCAN", "starting_structure": "a calculated one from the Alexandria database"}, "values": {"filled_shells": {"Y 4d": {"electrons_per_atom": 2.8, "centre_eV": -1.13, "lower_mark_eV": -2.9, "upper_mark_eV": -0.2}}, "states_at_the_fermi_level_per_eV_per_atom": 0.67, "mean_states_per_eV_per_atom_in_ranges_from_the_fermi_level": {"−1.5 to 0 eV": 0.66, "−0.3 to 0 eV": 0.67, "0 to 0.3 eV": 0.64, "0 to 1.5 eV": 0.56}, "shares_at_the_fermi_level_percent": {"Y 4d": 65, "the rest": 35}, "states_at_the_fermi_level_per_eV_per_atom_of_its_element": {"Y 4d": 1.46}}, "ground_state": {"method": "r²SCAN", "program": "our DFT code", "energy_above_hull_meV_per_atom": 30, "magnetic_order": "none"}, "notes_on_the_results": {"notes": ["Within 1.5 eV of the Fermi level the density of states, per eV and atom and averaged over about 0.1 eV, is highest (0.89) at −0.45 eV. Within 1.5 eV of the Fermi level it is lowest (0.43) at the lower end of that range."]}, "run_times": {"this_property": ["Our DFT code, r²SCAN single point with density of states (10 atoms, 294 k-points, 2,156-point k-mesh for the density of states): 42 s on 16 vCPUs (AMD EPYC)."]}}